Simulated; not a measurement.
{"material": "amorphous B₅₁P₂₁Zr₁₈Li₁₀ oxide", "family": "silicate glasses and oxynitrides", "design": {"base": "B", "second": "Li", "second_percent": 10, "third": "P", "third_percent": 21, "fourth": "Zr", "fourth_percent": 18, "nitrogen": 0}, "nominal_atomic_percent": {"B": 18.89, "Li": 3.7, "O": 62.96, "P": 7.78, "Zr": 6.67}, "method": "One cell of this glass, which learned potentials quenched from the melt and DFT then relaxed. One cell's values scatter about the glass's. Springs kept the hot anions from pairing. So fast a quench leaves more disorder than a real glass has, and the composition may really crystallise or unmix. VASP then calculated the cells in r²SCAN+rVV10 at one k-point, without spin. A cell counts as relaxed if no force is over 0.15 eV/Å. A learned potential proposes how the ions follow a strain or a field, and directions in which it slides are pinned. That can leave one cell's modulus a fifth too high. The moduli are Voigt's averages, an upper bound. Neighbours are counted within 1.32 times the cation's usual distance to its three nearest anions, and their means are over the cations. The mean bond length averages each kind of bond's median. The formation energy is from the elements' crystals and molecules, whose runs had their own cutoff and k-meshes, with no correction. The electrons' responses are plain r²SCAN's. The spectrum is of independent electrons on a finer mesh, with the empty bands raised by HSE06's shift. Tauc's line is fitted where α is 30,000 to 200,000 per cm, and no gap is given where it ends well below the cells' lowest transitions. The index is at 633 nm, from ε∞ in a finite field, with that spectrum's dispersion.", "check_against_measurements": {"summary": "Against measurements on dense films and bulk glasses of oxides and oxynitrides, this method's mean error, and its root-mean-square error in a change, were: density 1% low and 5% (45 cases); Young's modulus 18% low and 21% (29 cases); index 1% high and 3% (34 cases); dielectric constant κ 3% low and 37% (76 cases); Tauc gap 13% low and 23% (31 cases, and 1 with no value). Over amorphous materials of all sorts, they were 1% high and 2% for 50 bond lengths, and 1% high and 13% for 53 coordination numbers. No formation energy or thermal conductivity was compared.", "properties": {"density": {"bar": "met", "least_change_taken_as_resolved": "12%"}, "Young's modulus": {"bar": "missed, with an error in a change of 21% (23% among films), against a bar of 11% and 64% for predicting no change", "least_change_taken_as_resolved": "26%"}, "refractive index": {"bar": "missed, with an error in a change of 4.1% among films, against a bar of 3.5% and 19% for predicting no change", "least_change_taken_as_resolved": "7%"}, "dielectric constant κ": {"bar": "missed, with an error in a change of 37% (45% among films), against a bar of 15% and 90% for predicting no change", "least_change_taken_as_resolved": "57%"}, "Tauc gap": {"bar": "missed, with an error in a change of 23%, against a bar of 9% and 39% for predicting no change", "least_change_taken_as_resolved": "26%"}, "mean bond length": {"bar": "missed, with an error in a change of 2.7% among films, against a bar of 2% and 22% for predicting no change", "least_change_taken_as_resolved": "4%"}, "mean coordination number": {"bar": "missed, with an error in a change of 13% (15% among films), against a bar of 10% and 69% for predicting no change", "least_change_taken_as_resolved": "17%"}}}, "atoms_in_the_cell": {"B": 19, "Li": 4, "O": 62, "P": 7, "Zr": 7}, "density_g_per_cm3": 3.019, "youngs_modulus_gpa": 66.212, "mean_coordination": 3.919, "mean_bond_length_angstrom": 1.687, "formation_energy_ev_per_atom": -2.736, "bulk_modulus_gpa": 53.444, "shear_modulus_gpa": 25.594, "failures": [], "structure_from_the_learned_potential": {"cubic_cell_side_angstrom": 10.442, "positions_angstrom": {"B": [[9.583, 0.705, 0.717], [4.647, 9.88, 1.346], [6.114, 3.487, 7.068], [7.402, 8.295, 8.271], [0.178, 3.34, 6.874], [2.538, 6.418, 3.957], [4.113, 7.658, 0.693], [4.08, 2.29, 9.316], [2.206, 3.009, 7.989], [2.717, 9.242, 7.389], [9.099, 4.095, 3.821], [0.535, 7.86, 4.132], [9.066, 8.658, 2.884], [5.245, 5.32, 8.345], [4.544, 0.156, 8.355], [9.564, 0.552, 8.737], [0.768, 4.874, 4.936], [7.614, 4.756, 8.402], [9.076, 2.076, 5.36]], "Li": [[5.578, 1.535, 2.624], [2.299, 8.858, 10.165], [0.142, 4.87, 1.818], [7.081, 1.044, 7.153]], "O": [[1.737, 9.826, 1.088], [5.312, 2.647, 9.635], [3.657, 6.192, 3.288], [7.087, 8.409, 9.588], [10.354, 4.805, 3.879], [8.814, 4.183, 2.336], [8.058, 8.366, 2.075], [5.449, 0.472, 1.019], [10.434, 7.862, 5.344], [4.139, 5.861, 8.842], [4.902, 8.305, 5.219], [2.96, 3.214, 9.166], [2.902, 7.069, 0.507], [1.929, 7.678, 3.88], [10.229, 0.676, 9.956], [8.286, 0.476, 0.895], [7.307, 9.091, 5.363], [8.944, 4.95, 8.707], [6.793, 6.64, 5.707], [5.137, 4.435, 7.282], [7.916, 2.994, 0.268], [5.873, 0.297, 8.46], [10.394, 0.966, 1.868], [6.693, 6.313, 3.231], [1.557, 10.417, 3.54], [10.214, 10.372, 7.712], [7.368, 3.673, 7.607], [9.041, 2.719, 4.198], [6.616, 0.436, 3.683], [2.383, 1.68, 1.913], [3.973, 3.252, 3.072], [4.008, 9.659, 7.532], [6.232, 8.218, 7.413], [10.22, 7.943, 2.976], [6.453, 3.288, 2.356], [0.445, 4.473, 6.193], [4.175, 4.484, 0.767], [0.549, 5.08, 10.242], [5.219, 7.0, 1.164], [9.728, 2.397, 6.491], [5.57, 4.663, 4.622], [0.262, 6.712, 8.42], [0.858, 3.126, 8.061], [9.147, 6.693, 0.03], [6.579, 5.59, 8.785], [1.993, 5.483, 4.799], [3.66, 1.029, 8.967], [1.922, 2.818, 4.173], [8.12, 4.836, 4.714], [2.143, 9.253, 6.142], [2.841, 2.809, 6.826], [8.328, 0.863, 5.523], [8.281, 0.985, 8.623], [8.975, 9.78, 3.734], [4.002, 0.955, 4.868], [4.202, 9.651, 2.616], [4.27, 8.983, 0.338], [6.976, 5.174, 0.973], [1.846, 4.106, 1.896], [1.954, 8.731, 8.376], [8.6, 8.207, 7.73], [5.821, 2.426, 6.305]], "P": [[2.438, 3.03, 2.768], [1.391, 0.404, 2.078], [7.565, 3.831, 1.462], [6.799, 5.561, 4.532], [7.733, 10.343, 4.442], [9.96, 5.902, 9.455], [6.207, 8.107, 5.897]], "Zr": [[6.83, 1.196, 10.079], [3.292, 9.642, 4.386], [4.018, 2.825, 5.277], [0.175, 8.508, 7.271], [2.755, 5.196, 10.204], [5.063, 5.1, 2.361], [7.262, 7.237, 0.694]]}}, "structure_relaxed_by_dft": {"cubic_cell_side_angstrom": 10.459, "positions_angstrom": {"B": [[9.607, 0.705, 0.715], [4.661, 9.9, 1.343], [6.128, 3.487, 7.089], [7.411, 8.316, 8.284], [0.178, 3.337, 6.884], [2.547, 6.435, 3.97], [4.117, 7.666, 0.696], [4.09, 2.302, 9.343], [2.216, 2.991, 8.003], [2.721, 9.259, 7.4], [9.101, 4.098, 3.828], [0.548, 7.887, 4.132], [9.085, 8.68, 2.882], [5.258, 5.334, 8.359], [4.55, 0.16, 8.391], [9.588, 0.549, 8.747], [0.759, 4.883, 4.945], [7.635, 4.763, 8.425], [9.083, 2.069, 5.369]], "Li": [[5.581, 1.541, 2.631], [2.312, 8.871, 10.184], [0.141, 4.85, 1.823], [7.097, 1.04, 7.166]], "O": [[1.767, 9.878, 1.082], [5.327, 2.668, 9.65], [3.67, 6.189, 3.307], [7.091, 8.423, 9.604], [10.363, 4.795, 3.885], [8.812, 4.185, 2.34], [8.075, 8.371, 2.076], [5.461, 0.483, 1.012], [10.458, 7.871, 5.345], [4.148, 5.871, 8.86], [4.907, 8.324, 5.235], [2.971, 3.222, 9.181], [2.902, 7.079, 0.505], [1.947, 7.705, 3.888], [10.255, 0.683, 9.969], [8.305, 0.475, 0.892], [7.309, 9.092, 5.343], [8.968, 4.955, 8.728], [6.787, 6.653, 5.705], [5.154, 4.448, 7.292], [7.935, 3.004, 0.271], [5.885, 0.304, 8.488], [10.416, 0.958, 1.875], [6.697, 6.318, 3.236], [1.564, 10.435, 3.54], [10.234, 10.376, 7.722], [7.382, 3.672, 7.637], [9.025, 2.72, 4.209], [6.625, 0.442, 3.695], [2.372, 1.698, 1.938], [3.981, 3.253, 3.073], [4.007, 9.692, 7.558], [6.245, 8.245, 7.41], [10.252, 7.985, 2.974], [6.456, 3.294, 2.343], [0.444, 4.475, 6.207], [4.174, 4.495, 0.76], [0.542, 5.093, 10.266], [5.224, 7.007, 1.173], [9.749, 2.385, 6.497], [5.591, 4.656, 4.633], [0.258, 6.716, 8.436], [0.867, 3.122, 8.068], [9.15, 6.707, 0.016], [6.597, 5.604, 8.8], [1.97, 5.513, 4.806], [3.667, 1.031, 9.02], [1.922, 2.844, 4.188], [8.13, 4.857, 4.719], [2.158, 9.283, 6.142], [2.866, 2.772, 6.849], [8.334, 0.85, 5.529], [8.3, 0.978, 8.641], [8.979, 9.803, 3.732], [4.016, 0.959, 4.862], [4.221, 9.671, 2.619], [4.282, 8.996, 0.341], [6.989, 5.182, 0.971], [1.86, 4.12, 1.911], [1.953, 8.726, 8.379], [8.613, 8.22, 7.747], [5.836, 2.42, 6.327]], "P": [[2.444, 3.046, 2.786], [1.399, 0.414, 2.084], [7.572, 3.841, 1.459], [6.808, 5.569, 4.537], [7.74, 10.356, 4.445], [9.973, 5.913, 9.474], [6.216, 8.119, 5.899]], "Zr": [[6.848, 1.212, 10.102], [3.302, 9.648, 4.388], [4.037, 2.823, 5.291], [0.169, 8.509, 7.277], [2.754, 5.208, 10.21], [5.063, 5.101, 2.362], [7.265, 7.251, 0.697]]}}, "run_times": ["melt and quench on the learned potential PET-MAD-S 1.6 (with VASP's single points, to correct its pressure), 6 runs (97 to 101 atoms): 6,426 to 9,537 s each on 4 vCPUs (AMD EPYC).", "r²SCAN+rVV10 relaxation in VASP, 6 runs (97 to 101 atoms): 265 to 889 s each on 16 vCPUs (AMD EPYC, Intel Xeon).", "r²SCAN response to a field in VASP, 4 runs (97 to 101 atoms): 746 to 2,139 s each on 16 vCPUs (AMD EPYC, Intel Xeon).", "r²SCAN+rVV10 force constants in VASP, 4 runs (97 to 101 atoms): 485 to 593 s each on 16 vCPUs (AMD EPYC).", "r²SCAN+rVV10 elastic constants in VASP, 6 runs (97 to 101 atoms): 627 to 1,314 s each on 16 vCPUs (AMD EPYC).", "HSE06 levels in VASP, 4 runs (97 to 101 atoms): 131 to 209 s each on 16 vCPUs (AMD EPYC, Intel Xeon).", "r²SCAN optical spectrum in VASP, 4 runs (97 to 101 atoms): 459 to 888 s each on 16 vCPUs (AMD EPYC, Intel Xeon).", "r²SCAN response to a field in VASP (again, by damped steps, as the Born charges had missed their sum rule) (97 atoms): 983 s on 16 vCPUs (Intel Xeon)."]}